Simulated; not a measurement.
{"formula": "Bi3O4Cl", "space_group": "C2/c", "property": "elastic stiffness", "method": {"name": "r²SCAN, from the stresses under strains of about 1% with the atoms relaxed, at 0 K", "program": "dft", "known_error": "In our tests of r²SCAN on semiconductors and insulators without moments, the bulk modulus was typically 6% from the measured one (167 crystals), and the shear modulus 4%, mostly too high (57)."}, "notes": ["The constants are the independent ones, in Voigt's notation, with x along a and y in the plane of a and b.", "The first three moduli are a polycrystal's, as Hill's means of Reuss's and Voigt's bounds, and they give the sound speeds and the Debye temperature. The hydrostatic bulk modulus is a single crystal's, in the limit of zero pressure. The minimum conductivity is Cahill's estimate of what vibrations alone would carry in the same solid fully disordered, at high temperature, and isn't the crystal's.", "An elastically stable crystal can still have unstable vibrations.", "The values leave out spin–orbit coupling.", "The remaining notes are on the crystal's structure and ground state.", "With spin–orbit coupling a gap in r²SCAN is usually too narrow, so it needn't be nearer the real one than the gap without."], "values": {"bulk_modulus_GPa": 39.9, "shear_modulus_GPa": 22.4, "young_modulus_GPa": 56.5, "poisson_ratio": 0.26, "elastically_stable": true, "elastic_constants_GPa": {"C11": 62.0, "C12": 28.0, "C13": 20.1, "C22": 81.8, "C23": 18.8, "C33": 85.5, "C44": 23.5, "C55": 18.1, "C66": 21.8, "C15": 1.1, "C25": 3.6, "C35": -12.5, "C46": -2.6}, "density_g_per_cm3": 7.9, "hydrostatic_bulk_modulus_GPa": 39.5, "bulk_modulus_bounds_GPa": [39.5, 40.3], "shear_modulus_bounds_GPa": [21.2, 23.5], "universal_anisotropy_index": 0.57, "bulk_over_shear_modulus": 1.79, "young_moduli_along_x_y_z_GPa": [49.8, 66.6, 67.8], "linear_compressibilities_along_x_y_z_per_TPa": [10.4, 6.58, 8.37], "longitudinal_sound_speed_km_per_s": 2.97, "transverse_sound_speed_km_per_s": 1.68, "mean_sound_speed_km_per_s": 1.87, "debye_temperature_K": 208, "minimum_lattice_thermal_conductivity_W_per_m_K": 0.49}, "structure": {"cell": {"a": 19.452, "b": 5.692, "c": 5.73, "beta": 105.69}, "sites": [["Bi", "4e", 0, 0.704, 0.25], ["Bi", "8f", 0.1455, 0.2051, 0.4365], ["O", "8f", 0.0648, 0.4312, 0.4829], ["O", "8f", 0.0927, 0.039, 0.1082], ["Cl", "4c", 0.25, 0.25, 0]], "relaxed_in": "r²SCAN", "starting_structure": "a measured one from the Crystallography Open Database"}, "ground_state": {"method": "r²SCAN", "program": "dft", "energy_above_hull_meV_per_atom": 2, "magnetic_order": "none"}, "notes_on_the_results": {"notes": ["The remaining notes are on the crystal's structure and ground state.", "Without spin–orbit coupling, a wide gap in r²SCAN of an oxide of Bi is typically within about 10% of the measured edge of absorption."]}, "run_times": {"this_property": ["r²SCAN relaxation in a fixed cell for the elastic constants, 8 runs (16 atoms, 64 k-points): from 5 s (1 step) to 20 s (6 steps) on 16 vCPUs, summing to 1.8 min.", "r²SCAN relaxation in a fixed cell for the elastic constants (16 atoms, 64 k-points, 6 steps): 4 s on one H100 GPU.", "Together these used 29 vCPU-minutes and 4 s of an H100."]}}